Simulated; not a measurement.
{"formula": "CaHg2", "space_group": "P6/mmm", "property": "phonon-limited electrical resistivity", "method": {"name": "An attempt at harmonic phonons and their coupling to the electrons by linear response in PBEsol, with spin–orbit coupling, and then at the Boltzmann equation, whose result our own script scales to the converged plasma energy", "program": "dft"}, "notes": ["The second relaxation has no spin–orbit coupling.", "It's in PBEsol since we don't run r²SCAN's linear response with spin–orbit coupling."], "caution": "Some of these results are doubtful; see the notes after them.", "structure": {"cell": {"a": 4.94, "c": 3.576}, "sites": [["Ca", "1a", 0, 0, 0], ["Hg", "2d", "1/3", "2/3", 0.5]], "relaxed_in": "r²SCAN", "starting_structure": "a calculated one from the Materials Project"}, "values": {"resistivity_300K_microohm_cm": null}, "ground_state": {"method": "r²SCAN", "program": "dft", "energy_above_hull_meV_per_atom": 0, "magnetic_order": "none"}, "notes_on_the_results": {"notes": ["No value is given. Its phonons are all real on one set of meshes, but weren't settled on earlier ones, and no wider mesh has confirmed them. There were 4 runs, in which the phonons' mesh, the k-points and the Fermi surface's mesh stood for supercells of the following widths. At 14, 28 and 84 Å, the softest phonons depended much on their interpolation, and λ was 0.50. At 18, 35 and 105 Å, some phonons came out imaginary between the calculated wavevectors. At 20, 39 and 98 Å, the softest phonons depended much on their interpolation, and λ was 0.99. At 25, 49 and 98 Å, λ was 0.50. No larger mesh was tried, by our limits on a calculation's memory and time.", "The run's numbers follow all the same. They may be far off.", "The DFT code relaxed the crystal again in PBEsol, where its volume is 3.5% smaller. Linear response gave its harmonic phonons and their coupling to the electrons, with spin–orbit coupling, on a mesh that stands for a supercell 25 Å wide. The electrons' smearing of 0.4 eV, with which the phonons were calculated, can hide a weak charge-density wave. For the sums over the Fermi surface, the phonons and their coupling were interpolated onto a much denser mesh.", "By the Boltzmann equation, phonons give a perfect crystal 30.0 μΩ cm at 300 K, as the inverse of its mean conductivity. It is 36.7 in the plane of a and b, and 22.0 along c.", "Carriers, in PBEsol: a plasma energy of 4.82 eV, 0.42 states per eV per atom at the Fermi level, and a root mean square speed of 0.72 × 10⁶ m/s. The plasma energy is a root mean square over directions. It is 4.36 in the plane of a and b, and 5.64 along c.", "Scattering: λ = 0.50, and λ_tr = 0.62 with each collision counted by how much it turns the current. Half of λ_tr comes from phonons under 4.7 meV. The lifetime, by Drude's formula, is 7.01 fs.", "In μΩ cm, the resistivity is 1207 λ_tr over the square of the plasma energy in eV, times 0.99 for how fully 300 K excites the phonons, and times 0.94 for the rest: the current favours the states that scatter least, and the bands change within kT of the Fermi level. With only the temperature and the phonons' excitation changed, as in Ziman's formula, it rises by 0.339% per K at 300 K, and falls to 6.90 μΩ cm at 77 K, where that formula errs high. Half of the resistivity at 77 K comes from phonons under 4.6 meV.", "The mean free path, weighted by the current, is 5.90 nm. A square wire 8 nm wide along c, the best of three directions at right angles, would have 31.4 μΩ cm, if its walls scatter every electron diffusely. Wires in other directions may differ: in our two tests on cubic metals, they gave up to 7% more in NiAl, and about twice as much in ReO₃.", "By Drude's formula, the resistivity is scaled from the plasma energy on the Fermi surface's mesh to the converged one. The mean free path isn't scaled, and its change with the mesh isn't given. With an eighth of the points on the mesh for the Fermi surface, the resistivity comes out 4% higher, and changes by up to 6% along single directions, and the wire's differs by 4%. That is usually mostly the coarser mesh's own error, and no error bar. The full mesh's density of states is within 3% of the converged one. These numbers are from the run at 25, 49 and 98 Å."], "on_the_method": {"known_error": "In our tests on 16 heavy metals it gave 0.6 to 1.3 times the measured resistivities, and typically 0.85 times. Those runs had passed the checks that this one failed."}}, "run_times": {"this_property": ["PBEsol single point (3 atoms, 175 k-points): 5 s on 4 vCPUs (AMD EPYC).", "PBEsol relaxation, 2 runs (3 atoms): 9 s (704 k-points, 6 steps) and 13 s (3,724 k-points, 5 steps) on 4 vCPUs (AMD EPYC).", "PBEsol+SOC DFPT electron–phonon coupling with its ground state, Boltzmann resistivity and Eliashberg equations, 3 runs (3 atoms): from 3.8 min (288 k-points, 36-point q-mesh, 7,776-point fine k- and q-mesh) to 15 min (1,400 k-points, 175-point q-mesh, 11,200-point fine k- and q-mesh) on 60 vCPUs, summing to 23 min.", "PBEsol+SOC DFPT electron–phonon coupling with its ground state, Boltzmann resistivity and Eliashberg equations, completed despite an imaginary phonon (3 atoms, 640 k-points, 80-point q-mesh, 17,280-point fine k- and q-mesh): 4.2 min on 60 vCPUs (AMD EPYC).", "Together these used 28 vCPU-hours."]}}